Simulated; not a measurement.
{"formula": "BaCu2Ge2O7", "space_group": "Pnma", "property": "band gap", "method": {"name": "HSE06, without phonons or spin–orbit coupling", "program": "dft", "known_error": "In our tests on nine magnetic oxides of copper, HSE06's gap was always wider than the measured one, by 1.4 eV on average."}, "notes": ["HSE06's band edges were sought on its k-mesh, at points where the ground state's bands lie at or near their edges, and where its own levels pointed to a narrower gap. So a place that symmetry doesn't fix is usually taken from those bands, and is only rough.", "Excitations within a partly filled d shell can absorb light far below this gap.", "Coordinates of k are in the reciprocal axes of the conventional cell.", "The remaining notes are on the crystal's structure and ground state.", "r²SCAN can choose the wrong magnetic order, or give one to a crystal that really has none."], "structure": {"cell": {"a": 7.059, "b": 13.359, "c": 7.07}, "sites": [["Ba", "4c", 0.0198, 0.25, 0.0494], ["Cu", "8d", 0.2178, 0.5047, 0.7946], ["Ge", "8d", 0.0093, 0.1301, 0.5252], ["O", "4c", 0.3978, 0.25, 0.9984], ["O", "8d", 0.0791, 0.1164, 0.7596], ["O", "8d", 0.1779, 0.5469, 0.533], ["O", "8d", 0.1872, 0.1348, 0.3528]], "relaxed_in": "r²SCAN", "starting_structure": "a measured one from the Crystallography Open Database"}, "values": {"band_gap_eV": 4.11, "gap_type": "indirect, but nearly direct", "valence_top_at": "near k = (0.34, 0.45, 0.49)", "conduction_bottom_at": "zone-boundary point k = (0, 0, 0.5)", "least_direct_gap_eV": 4.12, "least_direct_gap_at": "near k = (0.17, 0.25, 0.5)", "sizes_of_the_largest_moments_within_atomic_spheres_μB": {"Cu": 0.72}}, "ground_state": {"method": "r²SCAN", "program": "dft", "energy_above_hull_meV_per_atom": 1, "band_gap_eV": 1.7, "magnetic_order": "antiferromagnetic"}, "run_times": {"this_property": ["HSE06 single point with band energies (48 atoms, 8 k-points, bands at 6 k-points, spin-polarised): 2.1 min on 32 vCPUs (AMD EPYC)."]}}